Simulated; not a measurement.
{"formula": "AgAlTe2", "space_group": "I-42d", "property": "an insulator's quasiparticle gap, as photoemission measures it", "method": {"name": "G₀W₀, starting from the crystal as relaxed in r²SCAN+rVV10", "program": "dft", "settings": {"start": "PBE"}, "as_run": ["G₀W₀ from PBE, by the DFT code, on the structure that r²SCAN+rVV10 relaxed in the DFT code, with the screening's full dependence on frequency and without spin–orbit coupling or phonons."], "by_quantity": ["band gap, least direct gap: G₀W₀ from PBE"], "in_general": "One step of many-body perturbation theory corrects a starting functional's band edges for screened exchange and correlation. Excitons, phonons and spin–orbit coupling, which usually lower absorption edges, are left out. Started from r²SCAN it averaged 0.1 eV above 24 simple solids' measured gaps, and started from HSE06 0.3, scattering by 0.2. From r²SCAN, shallow filled d levels left gaps too narrow, by 1.4 eV in CuCl and 0.5 in ZnO, probably partly because our basis is incomplete. The DFT code calculates the quasiparticle levels. Our own scripts extrapolate them in plane waves and k-points, interpolate the corrections onto the crystal's denser bands, and for heavy atoms may estimate spin–orbit coupling from its effect in r²SCAN.", "caveats": ["One step of GW depends on its start. From PBE it usually leaves gaps too narrow, most with shallow filled d levels, or where it more than doubles PBE's gap."]}, "notes": ["G₀W₀ from PBE, by the DFT code, on the structure that r²SCAN+rVV10 relaxed in the DFT code, with the screening's full dependence on frequency and without spin–orbit coupling or phonons."], "values": {"band_gap_by_G₀W₀_from_PBE_in_eV": 2.07, "least_direct_gap_by_G₀W₀_from_PBE_in_eV": 2.07, "excess_of_the_least_direct_gap_over_the_band_gap_by_G₀W₀_from_PBE_in_eV": 0}, "structure": {"cell": {"a": 6.344, "c": 12.019}, "sites": [["Ag", "4a", 0, 0, 0], ["Al", "4b", 0, 0, 0.5], ["Te", "8d", 0.2706, 0.25, 0.125]], "relaxed_in": "r²SCAN+rVV10", "starting_structure": "a measured one from the Crystallography Open Database"}, "notes_on_the_results": {"notes": ["Band gap by G₀W₀: 2.07 eV, direct, at Γ.", "In PBE, G₀W₀'s two edge states lie 1.21 eV apart. With bare exact exchange in place of PBE's exchange and correlation they would lie 7.4 eV apart, so screening takes back 5.3 eV. The quasiparticles' weights Z are 0.76 at the top and 0.78 at the bottom.", "Convergence: 32 k-points, with the screening and the empty bands cut off at 100 eV, give an unconverged 2.00 eV. Extrapolating the mesh, from 16 and 32 points, changes that by +0.01 eV. Extrapolating the basis, by runs with harder PAW files and cutoffs of up to 260 eV on a coarser mesh, and by a remainder that is fitted to higher cutoffs in small cells, changes it by +0.06 eV. The numerical error is about ±0.06 eV, mostly from the basis."], "on_the_method": {"caveats": ["The numerical error is about ±0.06 eV, mostly from the basis."], "uncertainty_of_the_calculation": {"band gap": "0.06 eV"}}}, "run_times": {"this_calculation": ["G₀W₀@PBE quasiparticle energies with their ground state, 5 runs (8 atoms): from 36 s (4 k-points, 603 bands, 100 eV screening cutoff) to 7.3 min (32 k-points, 603 bands, 100 eV screening cutoff) on 4 vCPUs (AMD EPYC), summing to 15 min.", "G₀W₀@PBE quasiparticle energies with their ground state (8 atoms, 4 k-points, 2,365 bands, 260 eV screening cutoff): 3.9 min on 16 vCPUs (AMD EPYC).", "r²SCAN+rVV10 single point with band energies (8 atoms, 36 k-points, bands at 5 k-points): 6 s on 4 vCPUs (AMD EPYC).", "r²SCAN single point, 2 runs (8 atoms): 4 s (36 k-points) and 7 s (147 k-points) on 4 vCPUs (AMD EPYC).", "r²SCAN single point with band energies, 3 runs (8 atoms, 36 k-points): from 4 s (bands at 1 k-point) to 15 s (bands at 49 k-points) on 4 vCPUs (AMD EPYC), summing to 25 s.", "r²SCAN+SOC single point with band energies (8 atoms, 36 k-points, with a search for the band edges over many further k-points): 34 s on 16 vCPUs (Intel Xeon).", "Together these used 2.2 vCPU-hours."]}}